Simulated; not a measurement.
{"formula": "ScTiAu6", "space_group": "Pmm2", "property": "magnetocrystalline anisotropy and orbital moments", "method": {"name": "r²SCAN with spin–orbit coupling, in the projected form, by second variation, summed by tetrahedra", "program": "dft", "known_error": "On 20 ferromagnetic metals in our tests, given their measured structures and orders, it had the measured easy direction for 16 and the anisotropy constant within a factor of two for 10, but another order can reverse its sign. r²SCAN has no unique form for spins that can tilt. On 60 random magnets with small cells, in the DFT code but with smearing, older PAW data and coarser k-meshes, the spin–orbit part in its multicollinear form, which we trust less, differed from the projected form's by a median of 21%, and had the other sign for 6. In the projected form, second variation came within 10% of self-consistent runs for 56 of the 58 of those that had both."}, "notes": ["With so heavy an element, second variation can be a third off a self-consistent result.", "The anisotropy is for 0 K, and includes the dipolar energy. We haven't tested the orbital moments against measurements.", "The remaining notes are on the crystal's structure and ground state.", "r²SCAN can give a metal moments that are too large, or that the real one lacks, and can choose the wrong order."], "caution": "The crystal's structure or ground state is in some doubt; see the notes after the results.", "structure": {"cell": {"a": 4.798, "b": 5.866, "c": 4.949}, "sites": [["Sc", "1a", 0, 0, 0], ["Ti", "1d", 0.5, 0.5, 0.3109], ["Au", "1b", 0, 0.5, 0.0097], ["Au", "1c", 0.5, 0, 0.3155], ["Au", "2g", 0, 0.2554, 0.496], ["Au", "2h", 0.5, 0.255, 0.8195]], "relaxed_in": "r²SCAN", "starting_structure": "a calculated one from the Open Quantum Materials Database"}, "values": {"anisotropy_constant_MJ_per_m3": 0.087, "anisotropy_energy_meV_per_magnetic_atom": 0.076, "easy_axis": "b", "hard_axis": "c", "direction_is_clear_of_the_k_point_error": false, "orbital_moments_μB": {"spins along b": {"Sc": 0.003, "Ti": 0.007}, "spins along a": {"Sc": 0.005, "Ti": 0.003}}}, "ground_state": {"method": "r²SCAN", "program": "dft", "energy_above_hull_meV_per_atom": 27, "magnetic_order": "ferromagnetic", "kind_of_order_is_decided_in_this_method": false}, "notes_on_the_results": {"notes": ["Spin–orbit coupling is added to the collinear state by second variation. In r²SCAN the spin moments within atomic spheres are Ti 0.48 μB.", "The easiest direction comes out as b. Spins along a cost 0.076 meV per magnetic atom more, and along c, the hardest, 0.225. The barrier between the first two is K = 0.087 MJ/m³, to within about 0.064 from the k-points and how they are summed. K is too near its error, so which direction is easier isn't settled.", "In meV per magnetic atom, the energy along a less that along b is made of +0.054 from spin–orbit coupling in second variation with smearing, +0.022 from removing the smearing and +0.000 from the dipolar fields between the atoms (without a sample's shape). Half the change in each element's spin–orbit energy is Sc +0.001, Ti −0.004, Au +0.085. That splits what two elements cause together equally between them, and would add up to the first part if second order were exact. Here the shares add up to +0.081, which is far from it, so they are at best a rough guide to which element causes the anisotropy.", "Orbital moments are means over a site's atoms, projected on orthogonalised (Löwdin) atomic orbitals, in second variation, and positive where parallel to the atom's spin.", "The dipolar part is summed over the spin density of the run without spin–orbit coupling. It leaves out each atom's field on itself, taking an atom to be all the points that lie nearest to it.", "In its projected form, r²SCAN sees the spin density only along the direction that is being tested, so a tilt of the spins away from that direction has no exchange field.", "The finest k-mesh has 6,912 points. The directions' energies are summed on it by tetrahedra, which have no smearing but converge more slowly with the k-mesh. The density, the spin and orbital moments and the elements' shares have a Gaussian smearing of 0.1 eV. The PAW data and the cutoff, of 462 eV, are the defaults of the DFT code.", "The remaining notes are on the crystal's structure and ground state.", "The magnetic order is undecided, since the lowest states are too close to rank with confidence."]}, "run_times": {"this_property": ["r²SCAN single point (8 atoms, 256 k-points, spin-polarised): 31 s on 4 vCPUs (Intel Xeon).", "NumPy and SciPy, dipolar sum over the spin density: 4 s on 4 vCPUs (Intel Xeon).", "r²SCAN single point with force-theorem magnetic anisotropy, continued from the converged state, 2 runs (8 atoms, 256 k-points, spin-polarised): 5.4 min (2,048-point k-mesh for the non-self-consistent bands) and 13 min (6,912-point k-mesh for the non-self-consistent bands) on 4 vCPUs (Intel Xeon).", "Together these used 78 vCPU-minutes."]}}